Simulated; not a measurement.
{"formula": "LaYCo2Sn2C", "space_group": "Cm", "property": "band gap", "method": {"name": "HSE06, without phonons or spin–orbit coupling", "program": "dft", "known_error": "In our tests HSE06 closed several narrow gaps, of up to 0.3 eV, and an optical one of 0.75 eV. A zero can also be false where the real crystal has a lower symmetry."}, "notes": ["The remaining notes are on the crystal's structure and ground state.", "r²SCAN puts the magnetic metals Cr, Fe and Co too low in energy beside many of their compounds, so one that has been made can seem unstable, most of all where that element is among its competing phases."], "structure": {"cell": {"a": 10.969, "b": 4.276, "c": 7.277, "beta": 126.28}, "sites": [["La", "2a", 0, 0, 0], ["Y", "2a", 0.1148, 0, 0.6538], ["Co", "2a", 0.3804, 0, 0.5858], ["Co", "2a", 0.7429, 0, 0.0695], ["Sn", "2a", 0.3888, 0, 0.2364], ["Sn", "2a", 0.7319, 0, 0.4271], ["C", "2a", 0.565, 0, 0.8205]], "relaxed_in": "r²SCAN", "starting_structure": "a calculated one from the Open Quantum Materials Database"}, "values": {"band_gap_eV": 0.0, "band_gap_with_spin_orbit_eV": null}, "ground_state": {"method": "r²SCAN", "program": "dft", "energy_above_hull_meV_per_atom": 78, "band_gap_eV": 0.0, "band_gap_with_spin_orbit_eV": 0.0, "magnetic_order": "none"}, "notes_on_the_results": {"notes": ["HSE06 with spin–orbit coupling wasn't run, since so plain a metal would have no gap with it either."]}, "run_times": {"this_property": ["HSE06 single point with band energies (7 atoms, 108 k-points, bands at 15 k-points): 28 s on 16 vCPUs (AMD EPYC)."]}}